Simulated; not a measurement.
{"formula": "Sc2Mo3O12", "space_group": "Pbcn", "property": "point defect", "of": {"defect": "Zr on Sc's site"}, "method": {"name": "r²SCAN supercell at one k-point, searched from several starting structures in PBEsol, relaxed in VASP, given its energies by single points in our DFT code, corrected for its size, and set against HSE06's band edges", "program": "VASP 6.6.1 for the supercells' structures, with our DFT code for their energies, our DFT code for the band edges and the permittivity, and pydefect 0.10.1 for the correction", "known_error": "Twenty donors' levels were 0.15 eV from measured ones on average, but the seven deeper than 0.1 eV were 0.4 off and the worst 1.4; formation energies were 0.5 eV off for Schottky and Frenkel pairs, nearly all in halides, and a like calculation of neutral oxygen vacancies was 0.8 eV off. All those tests but the oxygen vacancies' had VASP's energies for the supercells, and not our DFT code's. The cells weren't relaxed again in our DFT code, which would usually change the energies only slightly. A capture's relaxation and emission peak are more sensitive to that."}, "notes": ["Charges from +1 to −3 were calculated, in a supercell of 68 atoms whose images lie 9.6 Å apart. There, at one mean-value k-point, away from Γ, VASP relaxed 18 defect structures with PBEsol, and then, with r²SCAN, the best at each charge that the defect held. A relaxation stops, often at its first step in the second functional, once it is predicted to gain under 4 meV more in the first or 8 meV in the second, and that gain is counted. One that runs out of steps may have up to 50 meV left. The size correction (after Kumagai and Oba) uses a static permittivity of 8.4 to 9.1 by axis.", "Only the nearest neighbours are listed, so longer bonds may be left out. In such a compound of Mo, HSE06's gap may be too wide as well as too narrow, and the levels' depths err with it. The edges' error also passes into the formation energies of charged states, and of those with a shallow or localised carrier.", "The remaining notes are on the crystal's structure and ground state.", "In a wide-gap oxide of Ti, V, Nb, Ta, Mo or W, the gap in r²SCAN is typically 0 to 15% below the measured edge of absorption, by our tests."], "caution": "Some of these results are doubtful; see the notes after them.", "values": {"host_band_gap_eV": 5.14, "stable_charges": [1, 0], "further_charges_may_be_stable": true, "transition_levels": [{"charges": "+1/0", "above_valence_band_eV": 3.95, "below_conduction_band_eV": 1.19, "kind": "electron localised at the defect"}], "formation_energy_with_fermi_level_at_valence_band_top_eV": {"+1": -3.25, "0": 0.7}, "formation_energy_with_fermi_level_in_mid_gap_eV": -0.68, "growth_for_these_energies": {"favours_the_defect": "most", "chemical_potentials_from_elements_at_0_K_eV": {"Zr": -6.98, "Sc": -6.8}, "in_equilibrium_with": ["solid Mo₄O₁₁ from OQMD", "solid MoO₂ from the Materials Project", "solid ZrO₂ from the Materials Project"]}, "unpaired_electrons": {"+1": 0, "0": 1}, "capture_of_a_carrier": {"charge_before": 0, "captures": "hole", "zero_phonon_line_eV": 3.95, "relaxation_energy_eV": 1.07, "mean_phonon_energy_meV": 96, "huang_rhys_factor": 11.1, "classical_barrier_to_nonradiative_capture_eV": 1.94, "emission_peak_if_radiative_eV": 2.88, "emission_width_at_300_K_eV": 0.77}}, "structure": {"cell": {"a": 13.296, "b": 9.591, "c": 9.686}, "sites": [["Sc", "8d", 0.119, 0.2492, 0.0349], ["Mo", "4c", 0, 0.9753, 0.25], ["Mo", "8d", 0.1447, 0.3968, 0.3804], ["O", "8d", 0.0275, 0.3231, 0.4225], ["O", "8d", 0.0592, 0.13, 0.8749], ["O", "8d", 0.0909, 0.0824, 0.1706], ["O", "8d", 0.1402, 0.4216, 0.9074], ["O", "8d", 0.1709, 0.3638, 0.2049], ["O", "8d", 0.2386, 0.3226, 0.4859]], "relaxed_in": "r²SCAN", "starting_structure": "a calculated one from the Materials Project"}, "ground_state": {"method": "r²SCAN", "program": "our DFT code", "energy_above_hull_meV_per_atom": 0, "magnetic_order": "none"}, "notes_on_the_results": {"notes": ["Aligned by the mean electrostatic potential, HSE06's valence-band top lies 0.69 eV below r²SCAN's, and its conduction-band bottom 0.40 eV above r²SCAN's, whose gap is 4.06 eV with the supercell's settings. Unless it is said below, a deep level stays put while those edges move, so its depth changes by that edge's shift.", "The formation energies and levels are from single points in our DFT code with r²SCAN, at the same k-point, on the structures that VASP relaxed: the perfect cell's and the defect's at charges of +1, 0, −1 and −3, and also as the trapped electron distorts it. The elements' energies are our DFT code's too, as the chemical potentials are. The structures, the spins, the orbitals that decide which states count and the relaxation that follows a capture are VASP's. So are r²SCAN's own gap and band edges above, and the energy by which the perfect crystal traps a carrier, which therefore compares only roughly with the energies here.", "At the level (+1/0) the electron is localised on a single Mo (one with 4 O neighbours). Its energy is taken from the orbital that it fills, in the distorted cell with that orbital empty, since r²SCAN would spread it out, and moves with the conduction-band bottom from r²SCAN to HSE06. It isn't known whether the defect can turn negative, since no starting structure put a second electron into the first one's distortion.", "At a charge of +1, it has 6 O at 2.06 to 2.12 Å, where Sc had 6 O at 2.07 to 2.11 Å. At a charge of 0 the defect has the localised electron. 63% of its orbital is on one Mo, with 8% on one O nearby. The Mo's 4 bonds to O, of 1.75 to 1.79 Å, lengthen by between 0.04 and 0.08 Å.", "At a charge of 0 the defect can capture a hole from the valence-band top, which frees 3.95 eV. The atoms then move, by 2.0 amu^½ Å in mass-weighted distance, and give 1.07 eV to phonons, so the emission peaks at 2.88 eV. Of that relaxation, 0.32 eV is the correction for the cell's size, mostly for the ions' polarisation beyond it. The motion and its forces are only those within the cell. By the forces that set off that motion, the phonons' mean energy is 96 meV, and so the Huang–Rhys factor is 11. That makes the band 0.75 eV wide at half its height in the cold, and 0.77 eV at 300 K. The two states' parabolas cross 1.9 eV up, which is the classical barrier to capture without light. Any error in HSE06's gap passes into these energies. Stiff modes rule the phonons' mean energy, so the Huang–Rhys factor is a lower bound. This isn't the light of a transition within Zr's own d or f shells, which wasn't calculated. The hole is taken from its band's edge, though by this method it first traps itself in this crystal, by 0.63 eV, which would lower the zero-phonon line by as much. In our tests in GaN, this method's emission peaks were 0.15 to 0.9 eV too low.", "Where Zr has a partly filled d or f shell, its levels are less sure, since r²SCAN misplaces such a shell. At a charge of −1 the extra electrons spread widely from each of the search's usual starting structures that settled in PBEsol, whose conduction band lies too low. So four distorted starting structures were relaxed again at a k-point where that band lies 0.16 eV higher. None gave a settled structure with those electrons localised in the gap. A DX centre isn't ruled out.", "By this method an electron also traps itself in the perfect crystal, by 0.59 eV, so no more than the rest of its depth binds it to the defect.", "O₂ is taken as no richer than at 1000 K and 1 bar, and all else is at 0 K. With the Fermi level less than 3.25 eV above the valence-band top its energy is below zero, so it would form until it had pushed the Fermi level back."]}, "run_times": {"this_property": ["Our DFT code, r²SCAN single point, 7 runs (68 atoms): from 21 s (1 k-point) to 65 s (1 k-point, spin-polarised, charged cell) on 4 vCPUs (Intel Xeon), summing to 4.6 min.", "Our DFT code, HSE06 single point with band energies (68 atoms, 4 k-points, bands at 4 k-points): 8.2 min on 32 vCPUs (AMD EPYC).", "Our DFT code, r²SCAN single point with band energies, 2 runs (68 atoms, 3×3×3 k-mesh): 43 s (bands at 4 k-points) and 2.2 min (bands at 11 k-points) on 4 vCPUs.", "Our DFT code, r²SCAN DFPT Γ-point phonons, permittivity and Born charges with their ground state (68 atoms, 8 k-points, further k-points of its own for the field's response): 12 s on one H100 GPU.", "pydefect, finite-size charge corrections, 28 runs: 2 to 4 s each on 4 vCPUs (AMD EPYC), summing to 63 s.", "Its runs, timed or not, include those on the perfect crystal, and any on an element, but not those behind its hull of competing phases."]}}